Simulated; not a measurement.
{"material": "amorphous SiO₂/largely crystalline HfO₂ with an oxide layer of 75% Mg and 25% V", "family": "dipole layers between amorphous silica and largely crystalline hafnia", "design": {"dopant": "V", "codopant": "Mg", "share": 75}, "added_cations_1e14_per_cm2": {"Mg": 5.44, "V": 1.81}, "method": "Learned potentials made this structure. NEP89 quenched the two films, and PET-MAD relaxed them, and then, with every mass set to 25 u, melted the middle of the stack at 5000 K, held it at 3200 K for 4.5 ps, cooled it to 1400 K in 9 ps and then to 100 K, and relaxed it. r²SCAN at 500 eV (PAW, Γ point, dipole correction) then relaxed it for up to 12 steps, towards 0.12 eV/Å. Atoms tagged 0 stayed where the potentials put them, and those tagged 2 moved as one body. The undoped stacks' and crystalline oxides' values were calculated beforehand in the DFT code, with the same PAW files. A threshold shift is the vacuum step of a blank, which is the same stack with a layer of HfO₂, less this stack's.", "check_against_measurements": "This method missed its check: for six elements, differences between mean shifts were 0.32 V off, where 0.25 was allowed and predicting no change gives 0.44. That supports a large change's direction, and not its size. The other quantities are unchecked. No measured shift was compared for V.", "limits": "There is no silicon channel, gate metal or fixed charge, and the layer was put at the interface by hand. The potentials have no explicit long-range electrostatics. PET-MAD's energies favour large dipoles more than r²SCAN's do, so it probably exaggerates differences between layers. The slab's free faces can set its gap. The melt's height is fixed by an assumed volume for each oxide, which the added thickness mostly repeats.", "note": "This is one small glass. Its step scatters from glass to glass by 0.6 to 1.2 V, depending on the layer, so only the mean of many is a prediction. A state's shares are as the DFT code divides it among the atoms, and another division would give other shares.", "zero_of_the_shifts": "The blank only adds HfO₂ to HfO₂, which should shift nothing, yet its vacuum step lies 0.26 ± 0.05 V from that of the stack with no layer, for an unknown cause. So the zero of these shifts is unsure by about that much, and those from the blank were mostly more negative than the measured ones.", "threshold_shift_of_all_cells_V": {"mean": -0.298, "standard_error": 0.081, "cells": 127, "mean_from_the_stack_with_no_layer": -0.029}, "r2SCAN": {"vacuum_step_hafnia_less_silica_eV": -1.506, "slab_gap_eV": 2.249, "highest_filled_state_shares": {"O": 0.94, "Si": 0.04, "Hf": 0.0, "Mg": 0.01, "V": 0.0}, "lowest_empty_state_shares": {"O": 0.26, "Si": 0.0, "Hf": 0.02, "Mg": 0.01, "V": 0.72}, "threshold_shift_V": -0.121, "largest_force_left_eV_per_angstrom": 0.1, "dopants": {"Mg": {"effective_coordination_number": 4.59, "oxygen_bond_angstrom": 2.048, "share_of_its_oxygens_on_Si": 0.52, "share_of_its_oxygens_on_Hf": 0.43}, "V": {"effective_coordination_number": 3.53, "oxygen_bond_angstrom": 1.718, "share_of_its_oxygens_on_Si": 0.12, "share_of_its_oxygens_on_Hf": 0.38}}, "Si_O_Si_bridges": 42, "oxygens_on_one_Si": 12, "O_O_bonds": 0}, "structure_from_the_learned_potentials": {"cell_angstrom": [10.5, 10.5, 29.0], "elements": "O O O Si O Si Si Si O O O O O O Si O Si Si O O O O O O Si O Si O O Si Si Si O Si O O O Si Si O O O O O O O O Si O O O Si O Si O O O O O O Si O Si O Si O Si O Si O Si O O O O O O O Hf O O O O O O Hf Hf Hf O Hf O Hf O O Hf O O O O O O O O O O Hf O O Hf O O O O Hf O Hf Hf O O O O Hf O Hf O O Hf O O O Hf Hf O O Hf Hf Hf Hf O Hf Hf O O Hf Mg O Mg Mg O V O O O Mg O V O O O Mg Mg O O", "tags": "1010001111111110011110001100010101011111001110111010111000000010011100001121121121221222111112221212112112221122111122222121122111112122222122211111111111111111111", "positions_angstrom": [[1.767, 7.277, 12.701], [4.009, 0.845, 5.994], [10.468, 1.607, 13.066], [4.506, 9.771, 6.108], [3.148, 3.468, 6.461], [2.521, 4.906, 7.057], [3.097, 4.918, 9.996], [9.16, 2.956, 9.537], [9.7, 1.528, 15.614], [9.655, 4.073, 12.929], [9.838, 4.198, 16.115], [6.816, 2.106, 12.923], [1.74, 5.558, 10.568], [1.719, 7.753, 15.477], [0.465, 1.15, 14.582], [4.399, 2.02, 8.354], [7.486, 9.611, 6.3], [4.192, 2.113, 9.968], [0.868, 10.114, 14.681], [3.868, 0.678, 10.745], [4.138, 8.46, 10.975], [7.993, 0.663, 6.158], [10.472, 0.589, 6.543], [8.596, 8.468, 5.886], [4.858, 9.941, 11.166], [6.385, 7.149, 11.563], [9.773, 7.464, 6.441], [3.448, 8.718, 5.397], [9.188, 4.302, 8.571], [8.861, 2.89, 16.007], [3.411, 1.947, 7.056], [6.304, 5.988, 12.78], [0.634, 7.739, 5.552], [0.214, 2.983, 12.215], [2.069, 1.305, 7.714], [7.472, 3.086, 15.21], [9.997, 6.339, 11.73], [6.234, 2.252, 14.477], [9.441, 5.66, 13.078], [7.976, 2.993, 10.615], [2.666, 6.396, 6.349], [0.243, 10.16, 8.939], [8.861, 8.794, 10.253], [3.133, 3.316, 10.258], [1.726, 3.455, 12.55], [9.349, 5.873, 6.369], [6.025, 9.88, 9.998], [1.038, 6.819, 11.333], [0.893, 8.024, 10.287], [8.902, 1.745, 8.437], [5.542, 2.59, 10.651], [9.834, 4.478, 7.082], [4.315, 5.761, 10.696], [6.728, 3.044, 11.612], [10.435, 2.845, 10.595], [1.863, 9.152, 7.237], [10.144, 7.732, 8.018], [6.03, 9.548, 5.527], [9.42, 3.087, 6.277], [0.948, 4.583, 7.231], [9.185, 1.55, 6.837], [3.348, 5.159, 8.414], [5.065, 7.172, 10.549], [7.209, 9.273, 7.863], [2.166, 7.961, 6.123], [5.832, 9.908, 12.445], [10.18, 8.679, 9.394], [6.498, 4.562, 12.087], [1.078, 0.036, 7.599], [4.611, 9.432, 7.706], [5.838, 8.989, 8.661], [5.655, 7.423, 9.049], [3.4, 5.896, 17.938], [4.157, 8.022, 16.199], [1.678, 4.309, 23.55], [5.753, 0.862, 19.919], [0.558, 7.723, 19.894], [4.116, 0.8, 23.6], [1.701, 9.614, 19.468], [5.833, 4.3, 19.949], [1.713, 2.562, 21.594], [8.275, 8.088, 19.281], [1.676, 0.808, 23.547], [6.929, 7.803, 23.551], [0.588, 0.823, 19.992], [5.554, 4.303, 22.077], [0.306, 4.305, 22.075], [8.222, 6.052, 23.175], [0.594, 4.444, 19.921], [7.219, 2.447, 19.384], [3.55, 9.425, 14.221], [1.98, 6.053, 19.433], [8.525, 2.686, 17.624], [4.119, 4.302, 23.601], [5.554, 0.801, 22.078], [9.367, 0.804, 23.603], [5.012, 6.242, 13.624], [1.715, 9.553, 21.593], [6.773, 8.23, 14.861], [9.37, 4.304, 23.6], [3.085, 0.67, 19.478], [5.816, 7.712, 19.918], [9.686, 2.556, 21.785], [2.436, 5.115, 14.915], [3.099, 4.278, 19.814], [8.22, 9.551, 23.176], [9.69, 9.557, 21.787], [4.437, 2.551, 21.787], [6.951, 9.601, 19.512], [3.345, 2.642, 17.869], [6.964, 6.054, 21.592], [9.688, 6.054, 21.782], [3.024, 8.014, 19.244], [9.838, 4.291, 18.282], [5.566, 9.549, 18.026], [4.537, 4.249, 18.388], [8.219, 2.553, 23.178], [4.439, 9.55, 21.785], [6.965, 9.548, 21.594], [6.929, 4.306, 23.548], [1.678, 7.802, 23.544], [2.868, 3.401, 14.177], [1.715, 6.05, 21.588], [9.846, 7.731, 18.091], [10.051, 6.454, 14.361], [4.439, 6.051, 21.785], [0.303, 0.807, 22.077], [8.333, 4.161, 19.696], [9.143, 8.129, 16.18], [8.678, 5.995, 18.041], [4.494, 0.898, 18.054], [1.959, 2.511, 19.461], [9.37, 7.802, 23.597], [5.813, 2.553, 17.96], [0.306, 7.803, 22.072], [5.557, 7.801, 22.078], [2.97, 6.051, 23.173], [2.969, 2.553, 23.176], [4.119, 7.801, 23.601], [7.24, 6.004, 19.457], [2.97, 9.55, 23.175], [6.962, 2.552, 21.595], [6.926, 0.802, 23.548], [4.646, 7.579, 18.094], [9.95, 0.936, 18.189], [1.739, 2.073, 15.02], [3.198, 6.77, 14.084], [5.53, 9.721, 14.368], [3.042, 10.272, 16.981], [2.849, 9.087, 15.692], [8.929, 8.753, 13.437], [4.837, 3.098, 14.366], [5.9, 5.935, 17.954], [0.793, 5.736, 15.767], [7.848, 6.16, 13.481], [8.343, 7.783, 14.689], [5.939, 0.872, 15.234], [8.218, 0.632, 19.158], [0.674, 6.053, 17.793], [0.545, 8.361, 13.92], [7.59, 9.016, 11.617], [0.275, 9.572, 18.035], [0.558, 2.605, 18.105]]}, "structure_after_r2SCAN": {"cell_angstrom": [10.5, 10.5, 29.0], "elements": "O O O Si O Si Si Si O O O O O O Si O Si Si O O O O O O Si O Si O O Si Si Si O Si O O O Si Si O O O O O O O O Si O O O Si O Si O O O O O O Si O Si O Si O Si O Si O Si O O O O O O O Hf O O O O O O Hf Hf Hf O Hf O Hf O O Hf O O O O O O O O O O Hf O O Hf O O O O Hf O Hf Hf O O O O Hf O Hf O O Hf O O O Hf Hf O O Hf Hf Hf Hf O Hf Hf O O Hf Mg O Mg Mg O V O O O Mg O V O O O Mg Mg O O", "tags": "1010001111111110011110001100010101011111001110111010111000000010011100001121121121221222111112221212112112221122111122222121122111112122222122211111111111111111111", "positions_angstrom": [[1.776, 7.222, 12.592], [4.009, 0.845, 5.994], [10.468, 1.603, 12.848], [4.506, 9.771, 6.108], [3.148, 3.468, 6.461], [2.521, 4.906, 7.057], [3.098, 4.889, 9.982], [9.177, 2.954, 9.511], [9.635, 1.57, 15.352], [9.647, 4.075, 12.801], [9.84, 4.296, 15.669], [6.723, 1.969, 12.841], [1.705, 5.508, 10.471], [1.738, 7.896, 15.171], [0.414, 1.191, 14.365], [4.399, 2.02, 8.354], [7.486, 9.611, 6.3], [4.212, 2.088, 9.96], [0.794, 10.13, 14.492], [3.866, 0.678, 10.759], [4.098, 8.438, 10.95], [7.993, 0.663, 6.158], [10.472, 0.589, 6.543], [8.596, 8.468, 5.886], [4.815, 9.912, 11.191], [6.351, 7.101, 11.523], [9.773, 7.464, 6.441], [3.448, 8.718, 5.397], [9.188, 4.302, 8.571], [8.865, 3.002, 15.662], [3.411, 1.947, 7.056], [6.287, 5.923, 12.713], [0.634, 7.739, 5.552], [0.236, 3.023, 12.079], [2.069, 1.305, 7.714], [7.419, 3.11, 14.968], [9.98, 6.316, 11.568], [6.14, 2.263, 14.363], [9.406, 5.664, 12.918], [8.061, 2.934, 10.663], [2.666, 6.396, 6.349], [0.243, 10.16, 8.939], [8.844, 8.802, 10.216], [3.178, 3.3, 10.282], [1.722, 3.501, 12.49], [9.349, 5.873, 6.369], [6.008, 9.85, 10.03], [1.042, 6.783, 11.228], [0.903, 8.03, 10.237], [8.902, 1.745, 8.437], [5.618, 2.536, 10.533], [9.834, 4.478, 7.082], [4.286, 5.748, 10.699], [6.741, 2.971, 11.564], [10.516, 2.881, 10.468], [1.863, 9.152, 7.237], [10.144, 7.732, 8.018], [6.03, 9.548, 5.527], [9.42, 3.087, 6.277], [0.948, 4.583, 7.231], [9.185, 1.55, 6.837], [3.348, 5.159, 8.414], [5.03, 7.156, 10.527], [7.209, 9.273, 7.863], [2.166, 7.961, 6.123], [5.746, 9.825, 12.493], [10.169, 8.685, 9.377], [6.489, 4.482, 12.047], [1.078, 0.036, 7.599], [4.611, 9.432, 7.706], [5.838, 8.989, 8.661], [5.655, 7.423, 9.049], [3.464, 6.13, 17.363], [4.167, 8.315, 15.537], [1.789, 4.53, 23.006], [5.839, 1.076, 19.357], [0.691, 7.94, 19.382], [4.228, 1.02, 23.056], [1.891, 9.875, 18.873], [5.912, 4.546, 19.392], [1.824, 2.783, 21.05], [8.359, 8.291, 18.817], [1.788, 1.03, 23.003], [7.04, 8.024, 23.007], [0.722, 1.04, 19.45], [5.665, 4.524, 21.533], [0.417, 4.526, 21.531], [8.334, 6.273, 22.631], [0.71, 4.651, 19.423], [7.3, 2.674, 18.913], [3.354, 10.062, 13.969], [2.102, 6.283, 18.91], [8.604, 2.88, 17.278], [4.23, 4.522, 23.057], [5.665, 1.022, 21.534], [9.478, 1.025, 23.059], [5.035, 6.174, 13.607], [1.826, 9.774, 21.049], [6.801, 8.278, 14.8], [9.481, 4.524, 23.056], [3.232, 0.958, 18.936], [5.884, 7.926, 19.355], [9.797, 2.777, 21.241], [2.465, 5.141, 14.808], [3.214, 4.492, 19.236], [8.332, 9.772, 22.632], [9.802, 9.778, 21.243], [4.548, 2.772, 21.243], [7.016, 9.8, 18.977], [3.453, 2.866, 17.231], [7.075, 6.275, 21.047], [9.8, 6.275, 21.237], [3.141, 8.206, 18.718], [9.901, 4.506, 17.867], [5.639, 9.751, 17.468], [4.626, 4.491, 17.803], [8.33, 2.774, 22.634], [4.55, 9.771, 21.241], [7.076, 9.769, 21.05], [7.04, 4.526, 23.003], [1.79, 8.023, 23.0], [2.836, 3.412, 14.119], [1.826, 6.271, 21.044], [9.956, 7.938, 17.69], [10.031, 6.543, 14.14], [4.55, 6.272, 21.24], [0.414, 1.028, 21.533], [8.41, 4.415, 19.252], [9.276, 8.373, 15.794], [8.745, 6.209, 17.526], [4.68, 1.15, 17.455], [2.083, 2.727, 18.907], [9.482, 8.023, 23.053], [5.927, 2.808, 17.455], [0.417, 8.024, 21.528], [5.668, 8.022, 21.534], [3.081, 6.272, 22.629], [3.08, 2.774, 22.632], [4.23, 8.022, 23.057], [7.281, 6.249, 18.911], [3.082, 9.771, 22.631], [7.074, 2.773, 21.05], [7.037, 1.023, 23.003], [4.693, 7.818, 17.448], [10.031, 1.128, 17.752], [1.69, 2.036, 14.875], [3.284, 6.836, 14.127], [5.358, 9.657, 14.438], [2.956, 10.327, 16.741], [2.564, 9.466, 15.278], [8.844, 8.787, 13.164], [4.801, 3.161, 14.193], [5.965, 6.185, 17.37], [0.8, 5.826, 15.43], [7.837, 6.137, 13.362], [8.343, 7.847, 14.473], [5.698, 0.978, 15.273], [8.296, 0.819, 18.694], [0.727, 6.226, 17.357], [0.471, 8.358, 13.65], [7.531, 9.025, 11.537], [0.364, 9.778, 17.543], [0.641, 2.831, 17.606]]}, "run_times": ["melt and quench of 2 cells with the learned potential PET-MAD, 64 runs (163 atoms): 3,228 to 6,364 s each on 4 vCPUs (AMD EPYC, Intel Xeon).", "r²SCAN relaxation, 128 runs (163 atoms): 107 to 753 s each on 16 vCPUs (AMD EPYC, Intel Xeon).", "HSE06 single point, 4 runs (163 atoms): 547 to 902 s each on 16 vCPUs (AMD EPYC, Intel Xeon)."]}